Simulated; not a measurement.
{"material": "A free film of wurtzite (P6₃mc) AlN with (10-10) faces, 6 layers of cations thick, in a 2×1 cell, at its crystal's own lattice, with 1 × (H2O taken up) on each face of the cell", "series": ["A free film of a compound in the phase wurtzite (P6₃mc) with (10-10) faces, 6 layers of cations thick, in a 2×1 cell, at its crystal's own lattice, with 1 × (H2O taken up) on each face of the cell. What changes is the compound.", "A free film of wurtzite (P6₃mc) AlN with (10-10) faces, 6 layers of cations thick, in a 2×1 cell, at its crystal's own lattice, with n × (H2O taken up) on each face of the cell. What changes is the number n.", "A free film of wurtzite (P6₃mc) AlN with (10-10) faces, 6 layers of cations thick, in a 2×1 cell, at its crystal's own lattice, with both faces ended alike. What changes is the ending."], "method": "Plane-wave PAW DFT in VASP 6.6.1, with static nuclei and a 600 eV cutoff, on a neutral periodic film of Al24N24H4O2 with 14 Å of vacuum and a dipole correction. It was cut from the crystal's r²SCAN+rVV10 structure (indexed on a cell of 3.102, 3.102 and 4.970 Å at 90.0°, 90.0° and 120.0°), with a face of 6.203 × 4.970 Å at 90.0°. Energies are on a 2×2 k-mesh that is shifted off Γ. Levels are on a 2×4 one with Γ, which can miss a band's edge, and so are HSE06's energies, as differences from r²SCAN+rVV10's. One-shot HSE06 is HSE06's energy and levels on r²SCAN+rVV10's orbitals, without self-consistency. There is no vibrational energy, substrate or electrode. The learned potential PET-MAD, with an electrostatic term of ours, relaxed 622 arrangements of a face on 2 cuts of the crystal, with the inside held, and then 53 whole films. It also relaxed 1 start made from the forms that like films take at another thickness or strain, in a smaller cell or in a like compound. With steps from PET-MAD, r²SCAN+rVV10 relaxed 2 structures, and this is the lowest that keeps the phase. The others ended +0.14 eV from it. No larger cell was searched, and no other phase unless this film or a like one fell into it. Its cations were cut only as they can be in the face's smallest cell. Every atom was free, with no symmetry. The other functionals' values are single points on that structure and on its crystal's. By our own marks, a film keeps its phase if at most a twentieth of its middle layers' bonds break, as few are new, and as vectors they lie within 0.28 Å of the crystal's on average. A bond that moves by over 1.2 Å counts as broken.", "known_errors": ["r²SCAN+rVV10's adsorption energies of water, with no vibrations, against 10 heats measured on oxides' powders: 39% off on average (our mark is 25%), and 10 are too large in size; the changes between them are 59% off (mark 50%), and 26 of 33 go the right way. This missed our marks.", "r²SCAN+rVV10's adsorption energies of water and ammonia, with no vibrations, against 6 from thermal desorption off single faces of TiO2 and MgO: 24% off on average (our mark is 25%), and 5 are too large in size; the changes between them are 40% off (mark 50%), and 6 of 6 go the right way. This met our marks.", "r²SCAN+rVV10's surface energies with water, against 7 measured on powders: 62% off on average (our mark is 25%), and 0 are too large in size; the changes between them are 92% off (mark 50%), and 13 of 17 go the right way. This missed our marks.", "The crystals' ionisation energies in HSE06, one-shot or self-consistent, against 9 from photoemission on oxides and GaN: 7% off on average (our mark is 10%), and 3 are too large in size; the changes between them are 71% off (mark 50%), and 24 of 27 go the right way. This missed our marks.", "A search with twice the effort, from another seed, found a lower form, by over 0.02 J/m², in 3 of 34 films with an ending or moved ions that keep their phase. The largest gain was 0.09 J/m², or 8% of their mean surface energy.", "The records give the forms so found, but a film with no such start may have missed as much.", "With hydrogen on the faces, the levels depend on which of several nearly tied arrangements is lowest. In 33 of our first 94 watered films with several forms, those within 0.1 eV of each other differed by over 0.5 eV in the vacuum's step, and by up to 1.9 eV, or 30% of an ionisation energy.", "In PBEsol, Quantum ESPRESSO's energies for each area differ from VASP's by 1.1% on average, in 82 of our bare films.", "On average over the 39 of our bare AlN films that had both, one-shot HSE06 differs from self-consistent HSE06 by 0.2% in the energy for each area, +0.12 eV (+1.9%) in the ionisation energy and +0.01 eV (+0.3%) in the gap."], "thickness_at_the_crystal's_density_nm": 1.61, "r²SCAN+rVV10_phase": "Of the 48 bonds that its middle has as cut, it has broken 0, and it has made 0 new. As vectors they lie 0.03 Å from the crystal's. The coordination there is 4.0. So it keeps its phase.", "energies": {"about": "The film's energy over that of its crystal and the gases, for the area of its two faces, so it's their mean. The cell takes up 2 H2O, as free molecules at 0 K.", "surface_energy_J_per_m2": {"r²SCAN+rVV10": 0.582, "r²SCAN": 0.442, "PBEsol": 0.451, "LDA": 0.431, "one-shot HSE06": 0.487, "spread_as_percent_of_the_main_value": 26}, "the_compound's_usual_phase": "wurtzite (P6₃mc)", "the_film's_energy_over_that_phase's_crystal_and_the_gases_meV_per_cation": {"r²SCAN+rVV10": 93.3, "r²SCAN": 70.9, "PBEsol": 72.3, "LDA": 69.0, "one-shot HSE06": 78.1}, "coverage": "3.24 × (H2O taken up) per nm²", "energy_of_the_change_from_the_bare_film_eV": {"for": "each (H2O taken up)", "r²SCAN+rVV10": -3.967, "r²SCAN": -3.861, "PBEsol": -3.664, "LDA": -3.913, "one-shot HSE06": -3.613, "methods_agree_on_the_sign": "yes"}}, "r²SCAN+rVV10_stress": {"about": "The film's stress beyond its crystal's, as the mean of its two faces. It's positive where a face would shrink, and x is along the cell's first axis.", "surface_stress_N_per_m": {"xx": 3.96, "yy": 0.78, "xy": 0.11}}, "r²SCAN+rVV10_polarisation": {"cations'_mean_shift_against_the_anions_along_x_y_and_the_normal_A": {"in_the_crystal": [0.0, 0.588, 0.0], "in_the_film's_middle": [0.0, 0.589, 0.0]}, "about_that_shift": "The film's is the crystal's, plus the mean change in each middle cation's offset from the centre of the 5 anions that are its nearest in the unstrained crystal.", "that_shift_in_the_middle_along_the_crystal's_as_percent_of_it": 100}, "levels_eV": {"the_top's_vacuum_over_the_bottom's": {"r²SCAN+rVV10": 0.0, "r²SCAN": 0.0, "PBEsol": 0.0, "LDA": 0.0}, "about_the_edges": "Against the vacuum beside each face. The film's own edges are its last filled and first empty levels, wherever in the film they lie. The crystal's edges are those of the bulk, placed by the mean potential at the middle layers' cations, so they leave out surface states and confinement.", "the_film's_own_edges": {"r²SCAN+rVV10": {"top": {"ionisation_energy": 4.41, "electron_affinity": 1.19}, "bottom": {"ionisation_energy": 4.41, "electron_affinity": 1.18}, "gap": 3.23}, "one-shot HSE06": {"top": {"ionisation_energy": 5.0, "electron_affinity": 1.11}, "bottom": {"ionisation_energy": 5.0, "electron_affinity": 1.1}, "gap": 3.9}}, "the_crystal's_edges": {"r²SCAN+rVV10": {"top": {"ionisation_energy": 4.75, "electron_affinity": -0.17}, "bottom": {"ionisation_energy": 4.75, "electron_affinity": -0.17}, "gap": 4.92}, "one-shot HSE06": {"top": {"ionisation_energy": 5.31, "electron_affinity": -0.29}, "bottom": {"ionisation_energy": 5.31, "electron_affinity": -0.29}, "gap": 5.6}}, "change_in_the_crystal's_ionisation_energy_from_the_bare_film_as_the_faces'_mean": {"r²SCAN+rVV10": -1.5, "one-shot HSE06": -1.5, "methods_agree_on_the_sign": "yes"}}, "r²SCAN+rVV10_structure": {"about": "Coordinations are Hoppe's effective ones, with their weighted bond lengths. An anion's charge is Bader's, with its hydrogens'. A face's anions are those down to 1.2 Å under its outer layer of cations.", "space_group_within_0.05_A": "Pc", "its_cut_leaves_two_like_faces": true, "the_crystal": {"coordination": 4.0, "bond_A": 1.888, "bader_charge_e": 2.42, "anions": ["4 N on 4 cations at 1.89 Å, -2.42 e"]}, "layers_of_cations_from_the_top": {"coordination": [3.8, 4.0, 4.0, 4.0, 4.0, 3.8], "bond_A": [1.877, 1.89, 1.888, 1.888, 1.89, 1.877], "bader_charge_e": [2.42, 2.41, 2.42, 2.42, 2.41, 2.42]}, "spacings_between_them_A": [2.689, 2.684, 2.686, 2.684, 2.689], "their_changes_from_the_crystal's_percent": [0.1, -0.1, 0.0, -0.1, 0.1], "each_face's_anions_and_any_foreign_ones_inside": {"top": ["1 N on 3 cations at 1.82 Å, -2.34 e", "2 N on 4 cations at 1.91 Å, -2.40 e", "1 NH2 on 2 cations at 2.05 Å, -0.81 e", "1 O on 3 cations at 1.83 Å, -1.71 e"], "bottom": ["1 N on 3 cations at 1.82 Å, -2.34 e", "2 N on 4 cations at 1.91 Å, -2.40 e", "1 NH2 on 2 cations at 2.05 Å, -0.81 e", "1 O on 3 cations at 1.83 Å, -1.71 e"]}, "cell_A": [[6.203, 0.0, 0.0], [0.0, 4.97, 0.0], [0.0, 0.0, 32.9]], "fractional_positions": {"H": "0.7689 0.5866 0.7866; 0.7678 0.2702 0.7733; 0.7677 0.7700 0.2267; 0.7689 0.0863 0.2134", "N": "0.7687 0.4617 0.7621; 0.5057 0.8766 0.7164; 0.2470 0.3815 0.6972; 0.7523 0.3710 0.6859; 0.2483 0.8835 0.6374; 0.7500 0.8780 0.6344; 0.4937 0.3805 0.6091; 0.0051 0.3811 0.6088; 0.4983 0.8809 0.5544; 0.0002 0.8812 0.5543; 0.7491 0.3816 0.5275; 0.2495 0.3806 0.5270; 0.2495 0.8805 0.4730; 0.7491 0.8816 0.4725; 0.0002 0.3812 0.4457; 0.4983 0.3809 0.4456; 0.0051 0.8810 0.3912; 0.4936 0.8804 0.3909; 0.7500 0.3779 0.3656; 0.2482 0.3834 0.3626; 0.7523 0.8709 0.3141; 0.2469 0.8814 0.3028; 0.5056 0.3765 0.2836; 0.7686 0.9615 0.2379", "Al": "0.5263 0.5121 0.7179; 0.9766 0.5088 0.7168; 0.2570 0.9970 0.6931; 0.7423 0.9967 0.6888; 0.2492 0.5005 0.6384; 0.7496 0.4990 0.6335; 0.4968 0.9981 0.6090; 0.0016 0.9992 0.6088; 0.4969 0.4994 0.5545; 0.0017 0.4998 0.5544; 0.7492 0.9991 0.5272; 0.2494 0.9997 0.5272; 0.2494 0.4997 0.4728; 0.7492 0.4990 0.4728; 0.0017 0.9997 0.4456; 0.4969 0.9993 0.4455; 0.0015 0.4991 0.3912; 0.4967 0.4980 0.3910; 0.7496 0.9989 0.3665; 0.2492 0.0004 0.3616; 0.7422 0.4966 0.3112; 0.2570 0.4968 0.3069; 0.9765 0.0087 0.2833; 0.5262 0.0120 0.2821", "O": "0.9954 0.8699 0.7117; 0.9953 0.3698 0.2883"}}, "run_times": ["a crystal's r²SCAN+rVV10 relaxation in VASP, with steps from PET-MAD (4 atoms): 162 s on 8 vCPUs (AMD EPYC).", "a search of the faces with the learned potential PET-MAD, 7 runs (24 to 54 atoms): 114 to 333 s each on 16 vCPUs (AMD EPYC, Intel Xeon).", "a film's r²SCAN+rVV10 relaxation in VASP, with steps from PET-MAD, 3 runs (24 to 54 atoms): 207 to 519 s each on 16 vCPUs (AMD EPYC).", "relaxations with the learned potential PET-MAD, 5 runs (24 to 54 atoms): 24 to 115 s each on 8 vCPUs (AMD EPYC, Intel Xeon).", "a film's single points in VASP, in r²SCAN+rVV10, r²SCAN, PBEsol and the LDA, with Bader's charges by critic2, 2 runs (24 to 54 atoms): 264 to 680 s each on 16 vCPUs (AMD EPYC, Intel Xeon).", "a film's one-shot HSE06 single point in VASP, after one in r²SCAN+rVV10, 2 runs (24 to 54 atoms): 206 to 864 s each on 16 vCPUs (AMD EPYC).", "a crystal's single points in VASP, in r²SCAN+rVV10, r²SCAN, PBEsol and the LDA, with Bader's charges by critic2, 3 runs (4 to 8 atoms): 93 to 229 s each on 8 vCPUs (AMD EPYC).", "a crystal's one-shot HSE06 single point in VASP, after one in r²SCAN+rVV10, 3 runs (4 to 8 atoms): 56 to 110 s each on 8 vCPUs (AMD EPYC).", "a film's HSE06 single point in VASP, after one in r²SCAN+rVV10 (24 atoms): 991 s on 32 vCPUs (AMD EPYC).", "a crystal's HSE06 single point in VASP, after one in r²SCAN+rVV10 (4 atoms): 214 s on 16 vCPUs (AMD EPYC).", "a molecule's r²SCAN+rVV10 relaxation in VASP, and its single points in the other functionals (3 atoms): 457 s on 16 vCPUs (AMD EPYC)."]}